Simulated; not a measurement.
{"formula": "GeSe", "space_group": "Pnma", "property": "relaxed structure and ground state", "method": {"name": "PBE+D3", "program": "dft", "in_general": "The crystal is relaxed with density functional theory in a plane-wave PAW code, using PBE+D3, with spin. That is PBE, a GGA functional, with the D3(BJ) correction for dispersion forces. DFT starts from a learned potential's guess (PET-MAD or PET-OMat) where that lies near the starting structure, and from the starting structure too where the guess goes far. A few collinear magnetic orders are tried wherever a moment survives, and the relaxation keeps the starting symmetry unless such an order lowers it. All this is at 0 K, for perfectly ordered crystals, without zero-point energy, spin–orbit coupling or a Hubbard U."}, "caution": "Some of these results are doubtful; see the notes after them.", "structure": {"cell": {"a": 10.953, "b": 3.875, "c": 4.434}, "sites": [["Ge", "4c", 0.123, 0.25, 0.1143], ["Se", "4c", 0.3545, 0.25, 1.0018]], "relaxed_in": "PBE+D3", "starting_structure": "a measured one from the Crystallography Open Database", "before_relaxation": {"space_group": "Pnma", "cell": {"a": 10.79, "b": 3.82, "c": 4.38}, "sites": [["Ge", "4c", 0.121, 0.25, 0.106], ["Se", "4c", 0.352, 0.25, 0.997]]}}, "values": {"volume_Å3_per_atom": 23.53, "density_g_per_cm3": 5.35, "formation_energy_eV_per_atom": -0.276, "band_gap_eV": 0.74, "least_direct_gap_eV": 0.93, "magnetic_order": "none"}, "measured": ["Measured at an unlisted temperature: a = 10.790 Å, b = 3.820 Å and c = 4.380 Å (Okazaki, Journal of the Physical Society of Japan 13, 1151, 1958; COD 1528768). The relaxed volume is 4.2% larger. In the measured cell, the relaxed fractional coordinates put every atom within 0.05 Å of its measured place."], "notes_on_the_results": {"notes": ["Relaxed GeSe: space group Pnma, 8 atoms in the primitive cell, 23.53 Å³ per atom, 5.35 g/cm³", "Neighbours: Ge has 3 Se (1 at 2.58 and 2 at 2.60 Å) [GeSe₃ trigonal pyramid]. Se has 3 Ge (1 at 2.58 and 2 at 2.60 Å). The shortest Ge–Ge distance is 3.47 Å.", "The strongest bonds, judged by their lengths, form layers, and the shortest contact between those is Ge–Se at 3.40 Å.", "Formation energy: −0.276 eV per atom, from Ge (space group Fd-3m) and trigonal Se (space group P3_121).", "D3's coefficients for Ge aren't steady in this crystal. As its lengths go from 85% to 102%, their change moves D3's energy by 59 meV per atom, by the program s-dftd3. In our tests of HSE06+D3, crystals in which it moved by over 8 meV per atom typically came out 2% larger in volume than in r²SCAN+rVV10, and others 3% smaller. So this cell and its energy may be false.", "Magnetism: no moments survive from a start with parallel spins.", "Band gap (PBE+D3): 0.74 eV, indirect, from a point near k = (0, 0, 0.35) to a point near k = (0, 0, 0.05). The least direct gap is 0.93 eV, at Γ. Here k is in the reciprocal axes of the conventional cell."], "on_the_method": {"caveats": ["D3's coefficients for Ge aren't steady in this crystal. As its lengths go from 85% to 102%, their change moves D3's energy by 59 meV per atom, by the program s-dftd3. In our tests of HSE06+D3, crystals in which it moved by over 8 meV per atom typically came out 2% larger in volume than in r²SCAN+rVV10, and others 3% smaller. So this cell and its energy may be false.", "D3's coefficients change steeply with this crystal's size, which may have given it a false cell, energy, modulus or magnetic order."]}}, "run_times": {"this_calculation": ["PBE+D3 single point (8 atoms, 50 k-points, spin-polarised): 15 s on 4 vCPUs (Intel Xeon).", "PBE+D3 relaxation, 2 runs (8 atoms): 72 s (210 k-points, 7 steps) and 73 s (100 k-points, 12 steps) on 4 vCPUs (AMD EPYC).", "PBE+D3 single point with band energies, 3 runs (8 atoms, 120 k-points): from 13 s (bands at 25 k-points) to 34 s (bands at 148 k-points) on 4 vCPUs (AMD EPYC), summing to 63 s.", "s-dftd3, D3 dispersion energies at several volumes (8 atoms): 1 s on 4 vCPUs (Intel Xeon).", "Together these used 15 vCPU-minutes."]}}